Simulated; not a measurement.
{"fragment": "H", "formula": "H", "covered_by": "(Cp)*, 4 in the cell, or 2.4 a nm²", "abbreviations": {"Cp": "cyclopentadienyl, C5H5"}, "face": "Ru(10-15)", "about": "Part of a network of reactions for the thermal atomic layer deposition of Ru on itself. The slab was cut from the crystal at rev-vdW-DF2's lattice (a = 2.711, c = 4.276 Å), and is 7.2 Å thick, with its lowest 50% of atoms held. It has narrow (0001) terraces, between steps of both close-packed sorts. In rev-vdW-DF2's tests of this slab with Cl, CO and an adatom, a finer k-mesh than the energies' moved an energy of adsorption by up to 0.01 eV (0.6%), a wider cell (where the site was the same) by 0.01 eV (0.6%), and more held layers by 0.13 eV (7.0%), where the percentages are of those energies' mean size.", "method": "Plane-wave PAW DFT in our DFT code. rev-vdW-DF2 made the structures and vibrations, from starts that learned potentials proposed, and r²SCAN+rVV10, optB88-vdW and RPBE are single points on those structures. optB88-vdW is close kin to rev-vdW-DF2, so their agreement shows little. RPBE has no dispersion, so it binds large fragments too weakly, to the slab and to each other. A star marks what is adsorbed. Energies are electronic, with no zero-point energy unless they say so. PET-MAD ran with D3 dispersion. The slab is Ru100, with its lowest 50 atoms held, in a cell of 1.69 nm² by 22.5 Å, with a dipole correction. Its k-mesh is 2×2 shifted for structures and 2×2 shifted for energies, which are extrapolated from a Gaussian smearing of 0.2 eV. Each energy had a search for lower electronic states. rev-vdW-DF2's also tested for a magnet, and the other methods have spin only where it found one. In a bond or a structure the slab's atoms are marked (s) and the layer's (l), and z is from the slab's highest atom under the layer alone. Atoms count as bonded within 1.22 times the sum of their covalent radii plus 0.1 Å, and hollows of different stacking aren't told apart. Wavenumbers are with the slab held still, so by the reduced mass the stretch of a bond to one of its atoms is too low, by up to about half where that atom is much the lighter. The layer is held still too, so the stretch of a heavy atom's bond to one of its light atoms can be several times too low. The layer's copies are spectators, and whatever the equation names is added to them. Every structure has that same count, which stay whole on the slab but are arranged anew, and its energy is taken against the layer alone, as its own search arranged it, which needn't be the lowest way. What is added can squeeze the spectators into the rest of a small cell, which can cost more than on a wide face at this coverage. Only a metal atom that is added, bare or in a complex, may bond to spectators, and not if one of its ligands is their like. Any other bond to one counts as another species, and so as another step. Whether such a layer would form, or last at a process's temperature, isn't tested here.", "the_layer_alone_in_rev-vdW-DF2": {"copies_by_their_bonds": {"C to 1 Ru (×5)": 3, "C to 1 Ru (×4); C to 2 Ru": 1}}, "known_errors": ["Against 9 binding energies of H, O and small molecules on Ru, Rh and Ir, derived from measurements, the mean absolute error was 0.33 eV (29% of the mean size) in rev-vdW-DF2, 0.49 (43%) in r²SCAN+rVV10, 0.33 (29%) in optB88-vdW and 0.29 (25%) in RPBE. In rev-vdW-DF2, all of them were too strong. RPBE's error is mostly that of NH₃ and two alkanes, which it binds too weakly or not at all. In rev-vdW-DF2, 7 differences between them of over 0.2 eV (0.61 on average) were 25% off, and 100% had the right sign. So rev-vdW-DF2 missed our pass mark (0.2 eV and 25%, with differences under 50% off and 85% right in sign). Trends between faces are barely tested. No measured case had a halogen, a precursor or a large ligand, or was on Mo or a compound.", "That check is of clean faces. Among spectators only two values were checked, water's binding among O on Ru and CO's barrier to burning among O on Rh (with 0.44 of a layer, against the measured 0.5), and the mean absolute error was 0.18 eV (20% of the mean size) in rev-vdW-DF2, 0.33 (37%) in r²SCAN+rVV10, 0.18 (21%) in optB88-vdW and 0.27 (30%) in RPBE. These are too few for a pass.", "A lower arrangement may exist. A fragment that is no step's reactant has seldom had such a start.", "Of 161 random states and tops on covered faces, a search twice as long from another seed found one lower by over 0.1 eV for 29 (18%), by 1.12 eV at most, and only a higher one for 25. It found one for 1 of the 2 that had none.", "In 14 random cases with no spin in the narrower cells, VASP's r²SCAN+rVV10 gave the saddles' heights over their two ends within 0.008 eV of this program's on average (1.0% of their mean size), and 0.04 eV at worst."], "search": "The learned potential PET-MAD relaxed 66 starts, and then 32 changes to the lowest. Some were set aside, as it bonded to a spectator (4 starts). Another learned potential relaxed the lowest again. DFT relaxed 4 of the proposed structures.", "reaction": "0.5 H2(g) → H*", "its_energy_eV": {"covered": {"rev-vdW-DF2": -0.59, "r²SCAN+rVV10": -0.7, "optB88-vdW": -0.55, "RPBE": -0.4, "range": "0.30 eV, 54% of their mean size (0.15 eV without RPBE)", "signs": "agree"}, "clean": {"rev-vdW-DF2": -0.64, "r²SCAN+rVV10": -0.76, "optB88-vdW": -0.61, "RPBE": -0.53}}, "rise_from_the_clean_face_eV": {"rev-vdW-DF2": 0.05, "r²SCAN+rVV10": 0.05, "optB88-vdW": 0.06, "RPBE": 0.13, "range": "0.08 eV, of values near zero (0.01 eV without RPBE)", "signs": "agree"}, "in_rev-vdW-DF2": {"bonded": "H to 2 Ru", "bonded_on_the_clean_face": "H to 2 Ru", "bonds_to_the_slab_Å": {"H1–Ru(s)": [1.81, 1.81]}, "bader_charge_e": -0.27, "work_function_eV": {"the_layer_alone": 3.79, "with_it": 3.82}, "wavenumbers_cm-1": "495 977 1295", "to_the_nearest_spectators_Å": ["H1–H(l) 2.65", "H1–C(l) 2.70", "H1–H(l) 3.24"], "structure_Å": "H1 0.00 0.00 0.86; Ru(s) 0.04 1.49 -0.17; Ru(s) 1.29 -0.86 -0.09; H(l) -2.53 -0.39 1.54; C(l) 2.49 -0.57 1.74; H(l) -0.97 2.71 2.36"}, "notes": ["Some of the clean face's values are from a cell of another width."], "run_times": ["a search for a fragment's layers with the learned potential PET-MAD (200 atoms): 5,025 s on 16 vCPUs (AMD EPYC).", "anneals by molecular dynamics, and relaxations with a learned potential, and not DFT (140 atoms): 68 s on one shared H100.", "relaxations with a learned potential, and not DFT, 2 runs (140 to 141 atoms): 2 s each on one shared H100.", "rev-vdW-DF2 relaxation of a slab in our DFT code, 9 runs (140 to 141 atoms): 401 to 1,154 s each on 16 vCPUs (AMD EPYC, Intel Xeon).", "rev-vdW-DF2 single point on a slab in our DFT code, with a search for lower electronic states, 4 runs (140 to 141 atoms): 116 to 1,179 s each on 16 vCPUs (AMD EPYC).", "a search for a fragment's poses with the learned potential PET-MAD (101 atoms): 103 s on 16 vCPUs (AMD EPYC).", "a search for a fragment's poses among spectators with the learned potential PET-MAD (141 atoms): 429 s on 16 vCPUs (AMD EPYC).", "r²SCAN+rVV10 single point on a slab in our DFT code, with a search for lower electronic states, 2 runs (140 to 141 atoms): 304 to 1,012 s each on 16 vCPUs (AMD EPYC, Intel Xeon).", "optB88-vdW single point on a slab in our DFT code, with a search for lower electronic states, 2 runs (140 to 141 atoms): 95 to 126 s each on 16 vCPUs (AMD EPYC).", "RPBE single point on a slab in our DFT code, with a search for lower electronic states, 2 runs (140 to 141 atoms): 65 to 79 s each on 16 vCPUs (AMD EPYC).", "rev-vdW-DF2 force constants of an adsorbate by finite differences in our DFT code (141 atoms): 234 s on 16 vCPUs (AMD EPYC)."]}